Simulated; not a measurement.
{"formula": "Na2BiScO4", "space_group": "P2/m", "property": "spin–orbit splittings at the band edges", "method": {"name": "r²SCAN with spin–orbit coupling", "program": "dft", "known_error": "In our tests on 11 semiconductors with no atom heavier than tellurium, r²SCAN's split-off energies were typically 5% under the measured ones (in Carrier and Wei, arXiv:cond-mat/0403409), while its gaps are usually too narrow, and its spin splittings have had only one test against measurement (Sakano et al., arXiv:1205.3005)."}, "notes": ["The bands, and so the gap, were made self-consistent with spin–orbit coupling, with no atom moved.", "The crystal has an inversion, which with time reversal keeps every level twofold, so no band's spins are split.", "Coordinates of k are in the reciprocal axes of the conventional cell.", "The remaining notes are on the crystal's structure and ground state.", "With spin–orbit coupling a gap in r²SCAN is usually too narrow, so it needn't be nearer the real one than the gap without."], "values": {"r²SCAN_gap_without_the_coupling_eV": 2.58, "r²SCAN_gap_with_the_coupling_eV": 2.26, "valence_top_at": "zone-boundary point k = (0, 0.5, 0)", "conduction_bottom_at": "zone-boundary point k = (0, 0, 0.5)", "valence_spin_splitting_meV": 0, "valence_spin_splitting_coefficient_α_eV_Å": 0, "conduction_spin_splitting_meV": 0, "conduction_spin_splitting_coefficient_α_eV_Å": 0}, "structure": {"cell": {"a": 5.861, "b": 3.317, "c": 5.823, "beta": 109.51}, "sites": [["Na", "1a", 0, 0, 0], ["Na", "1e", 0.5, 0.5, 0], ["Bi", "1f", 0, 0.5, 0.5], ["Sc", "1g", 0.5, 0, 0.5], ["O", "2m", 0.2716, 0, 0.7214], ["O", "2n", 0.2839, 0.5, 0.2908]], "relaxed_in": "r²SCAN", "starting_structure": "a calculated one from the Alexandria database"}, "ground_state": {"method": "r²SCAN", "program": "dft", "energy_above_hull_meV_per_atom": 95, "magnetic_order": "none"}, "notes_on_the_results": {"notes": ["Without the coupling, the conduction edge at the zone-boundary point k = (0, 0, 0.5) has three levels within 1.88 eV. With it, the second pair of levels there lies 1.25 eV higher than the first, and the third 2.17 eV higher. The closest fit to one threefold level has a split-off energy of 984 meV. That doesn't count as a value, since levels so far apart may be unrelated, and fit by chance.", "Without the coupling, the valence edge isn't a threefold level that lies clear of the other bands, so it gets no split-off energy.", "The remaining notes are on the crystal's structure and ground state.", "Without spin–orbit coupling, a wide gap in r²SCAN of an oxide of Bi is typically within about 10% of the measured edge of absorption."]}, "run_times": {"this_property": ["r²SCAN+SOC single point with band energies (8 atoms, 80 k-points, with a search for the band edges over many further k-points): 11 s on 16 vCPUs (Intel Xeon)."]}}